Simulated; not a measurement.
{"formula": "Al2UO6", "space_group": "C2/m", "property": "spin–orbit splittings at the band edges", "method": {"name": "r²SCAN with spin–orbit coupling", "program": "dft", "known_error": "In our tests on 11 semiconductors with no atom heavier than tellurium, r²SCAN's split-off energies were typically 5% under the measured ones (in Carrier and Wei, arXiv:cond-mat/0403409), while its gaps are usually too narrow, and its spin splittings have had only one test against measurement (Sakano et al., arXiv:1205.3005)."}, "notes": ["The bands, and so the gap, were made self-consistent with spin–orbit coupling, with no atom moved.", "The crystal has an inversion, which with time reversal keeps every level twofold, so no band's spins are split.", "Coordinates of k are in the reciprocal axes of the conventional cell.", "The remaining notes are on the crystal's structure and ground state.", "Where empty 5f levels set the gap, that in r²SCAN can be far narrower than a hybrid functional's, and we haven't tested it against measurement.", "With spin–orbit coupling a gap in r²SCAN is usually too narrow, so it needn't be nearer the real one than the gap without."], "values": {"r²SCAN_gap_without_the_coupling_eV": 1.93, "r²SCAN_gap_with_the_coupling_eV": 1.67, "valence_top_at": "near k = (0.01, 0.3, 0)", "conduction_bottom_at": "zone-boundary point k = (1, 0, −0.5)", "valence_spin_splitting_meV": 0, "valence_spin_splitting_coefficient_α_eV_Å": 0, "conduction_spin_splitting_meV": 0, "conduction_spin_splitting_coefficient_α_eV_Å": 0}, "structure": {"cell": {"a": 9.474, "b": 3.616, "c": 6.402, "beta": 118.67}, "sites": [["Al", "4i", 0.1788, 0, 0.5957], ["U", "2a", 0, 0, 0], ["O", "4i", 0.024, 0, 0.7031], ["O", "4i", 0.2788, 0, 0.394], ["O", "4i", 0.3541, 0, 0.9119]], "relaxed_in": "r²SCAN", "starting_structure": "a calculated one from the Alexandria database"}, "ground_state": {"method": "r²SCAN", "program": "dft", "energy_above_hull_meV_per_atom": 28, "magnetic_order": "none"}, "notes_on_the_results": {"notes": ["Without the coupling, the conduction edge at Γ has three levels within 518 meV. With it, the second pair of levels there lies 472 meV higher than the first, and the third 806 meV higher. The closest fit to one threefold level has a split-off energy of 531 meV. That doesn't count as a value, since they may be unrelated f levels of U.", "Without the coupling, the valence edge isn't a threefold level that lies clear of the other bands, so it gets no split-off energy."]}, "run_times": {"this_property": ["r²SCAN+SOC single point with band energies (9 atoms, 108 k-points, with a search for the band edges over many further k-points): 6 s on 16 vCPUs (AMD EPYC)."]}}